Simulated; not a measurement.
{"formula": "MgZn8", "space_group": "I4/mmm", "property": "relaxed structure and formation energy", "method": {"name": "r²SCAN", "program": "dft", "known_error": "On alloys and other crystals with few anions or none in our tests, it missed measured formation enthalpies by 0.05 eV per atom and volumes by 1.5% on average. Its competing phases and elements may have used any of our builds. Put on one zero, their energies agreed within 0.13 meV per atom in nine of ten, but about one magnetic run in fifty ended in another state."}, "notes": ["A learned potential took the relaxation's first steps, and DFT finished it. No distortion of lower symmetry was looked for, except any that an order of spins or orbitals brings, so the crystal may be unstable against one.", "The hull is built from a list of measured and predicted phases of these elements, in the same method. Most of those were relaxed by a learned potential and then loosely by DFT, which in a few left the potential's cell as it was.", "The states at the Fermi level are averaged over about 0.1 eV.", "A label such as Zn1 counts that element's sites, in the structure's order.", "The formation energy is relative to hcp Mg and hcp Zn.", "Our list of phases has no other structure of this formula, so none was compared."], "structure": {"cell": {"a": 8.292, "c": 3.89}, "sites": [["Mg", "2a", 0, 0, 0], ["Zn", "8h", 0.3277, 0.3277, 0], ["Zn", "8i", 0.3388, 0, 0]], "relaxed_in": "r²SCAN", "before_relaxation": {"source": "a calculated one from the Alexandria database", "space_group": "I4/mmm", "cell": {"a": 8.501, "c": 3.926}, "sites": [["Mg", "2a", 0, 0, 0], ["Zn", "8h", 0.3279, 0.3279, 0], ["Zn", "8i", 0.3372, 0, 0]]}}, "values": {"formation_energy_eV_per_atom": 0.005, "energy_above_hull_meV_per_atom": 65, "cohesive_energy_eV_per_atom": 1.49, "band_gap_eV": 0.0, "states_at_fermi_level_per_eV_per_atom": 0.28, "unenhanced_sommerfeld_coefficient_mJ_per_K2_per_mol_of_atoms": 0.66, "density_g_per_cm3": 6.8, "volume_Å3_per_atom": 14.86, "magnetic_order": "none", "dimensions_of_bonding": 3, "is_polar": false, "nearest_neighbours_Å": {"Zn–Zn": 2.67, "Mg–Zn": 2.8}, "neighbours": {"Mg": "12 Zn (8 at 2.80 and 4 at 2.81 Å) [cuboctahedron]", "Zn1": "10 Zn at 2.67 to 2.86 Å and 2 Mg at 2.80 Å [cuboctahedron]", "Zn2": "11 Zn at 2.67 to 2.78 Å and 1 Mg at 2.81 Å [cuboctahedron]"}, "shortest_distances_of_other_pairs_Å": {"Mg–Mg": 3.89}, "lowest_mixture_of_other_formulas": [{"formula": "Mg2Zn11", "space_group": "Pm-3", "share_of_atoms": 0.722, "formation_energy_eV_per_atom": -0.084, "structure_is_from": "the Materials Project"}, {"formula": "Zn", "share_of_atoms": 0.278}], "energy_above_that_mixture_meV_per_atom": 65}, "notes_on_the_results": {"notes": ["The relaxed crystal is itself among the listed phases, one from Alexandria.", "No lower state came from starting with parallel spins."]}, "run_times": {"relaxation_and_ground_state": ["The learned potential PET-MAD, first guess at the structure, which DFT may not use (9 atoms): 13 s on 4 vCPUs (AMD EPYC).", "r²SCAN single point, 5 runs (9 atoms): from 7 s (320 k-points, light settings) to 17 s (320 k-points, spin-polarised, light settings) on 4 vCPUs (Intel Xeon), summing to 59 s.", "r²SCAN relaxation (9 atoms, 320 k-points, 6 steps): 17 s on 4 vCPUs (Intel Xeon).", "r²SCAN relaxation (9 atoms, 648 k-points, 5 steps): 9 s on 16 vCPUs (Intel Xeon).", "r²SCAN single point with band energies (9 atoms, 320 k-points, bands at 159 k-points): 33 s on 4 vCPUs (Intel Xeon).", "Together these used 11 vCPU-minutes."]}}